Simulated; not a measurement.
{"formula": "BaZn5Ga7", "space_group": "Imm2", "property": "orbital make-up of the electronic states", "method": {"name": "r²SCAN, with Löwdin's projections of the states", "program": "our DFT code", "known_error": "In our tests on 61 crystals, our DFT code and VASP agreed within 0.05 eV on a centre and 1 point on a share nine times in ten, but another choice of orbitals often changes a share by 10 to 60% of itself, and typically moves a centre by 0.1 eV, or by 0.3 for an early metal's d and 0.7 for a metal's p."}, "notes": ["Our DFT code projects the states on free atoms' orbitals, made orthogonal by Löwdin's method, and our own script averages over energy, so counts and shares are approximate.", "A shell's centre is the mean energy of the middle 80% of its filled states, over all its element's atoms, and its marks are the means around their 10% and 90% points. Its count includes its share of the bonds, so a formally empty shell has one too.", "In our tests against measurement (in arXiv:1505.05245 and arXiv:2007.11150), r²SCAN put the d states of Zn and Cd 1.6 to 3.2 eV too high.", "Energies are from the Fermi level, and states are counted down to −17 eV. A shell may have gaps between its marks, so its centre is a mean and needn't be a level. Weight in a distant band can pull a mark far out, and the centre too.", "Densities of states are of both spins, and are converged to about 5%, except beside narrow peaks and in dips. Those at the Fermi level are averaged over about 0.1 eV, so beside a steep edge they take in its tail.", "The rest of the states lies in shells that aren't named, such as most elements' outer s, or in no orbital, as between the atoms. Most metals' empty p shells aren't projected on, so their neighbours' counts and shares take in part of that weight.", "The empty d shell of Ba is projected on for the shares, and not for the counts.", "The d shell of Ba is wide enough to take in part of the neighbours' states, so its weight at the Fermi level can be too high.", "These states are calculated without spin–orbit coupling, which would split Ba 5p."], "structure": {"cell": {"a": 5.245, "b": 9.316, "c": 9.708}, "sites": [["Ba", "2a", 0, 0, 0], ["Zn", "2b", 0, 0.5, 0.2537], ["Zn", "8e", 0.2486, 0.2547, 0.2519], ["Ga", "2a", 0, 0, 0.3527], ["Ga", "2a", 0, 0, 0.6504], ["Ga", "2b", 0, 0.5, 0.7295], ["Ga", "4d", 0, 0.2612, 0.5008], ["Ga", "4d", 0, 0.3568, 0.9964]], "relaxed_in": "r²SCAN", "starting_structure": "a calculated one from the Alexandria database"}, "values": {"filled_shells": {"Ba 5p": {"electrons_per_atom": 5.9, "centre_eV": -13.74, "lower_mark_eV": -13.8, "upper_mark_eV": -12.3}, "Zn 3d": {"electrons_per_atom": 10.0, "centre_eV": -7.93, "lower_mark_eV": -8.4, "upper_mark_eV": -7.5}, "Ga 4s": {"electrons_per_atom": 1.4, "centre_eV": -5.88, "lower_mark_eV": -10.0, "upper_mark_eV": -1.4}, "Ga 4p": {"electrons_per_atom": 2.4, "centre_eV": -3.97, "lower_mark_eV": -9.0, "upper_mark_eV": -0.8}}, "states_at_the_fermi_level_per_eV_per_atom": 0.31, "mean_states_per_eV_per_atom_in_ranges_from_the_fermi_level": {"−1.5 to 0 eV": 0.3, "−0.3 to 0 eV": 0.3, "0 to 0.3 eV": 0.33, "0 to 1.5 eV": 0.37}, "shares_at_the_fermi_level_percent": {"Ga 4p": 48, "Ga 4s": 19, "Ba 5d": 9, "Zn 3d": 1, "the rest": 24}, "states_at_the_fermi_level_per_eV_per_atom_of_its_element": {"Ba 5d": 0.35, "Zn 3d": 0.011, "Ga 4s": 0.11, "Ga 4p": 0.27}}, "ground_state": {"method": "r²SCAN", "program": "our DFT code", "energy_above_hull_meV_per_atom": 129, "magnetic_order": "none"}, "notes_on_the_results": {"notes": ["Within 1.5 eV of the Fermi level the density of states, per eV and atom and averaged over about 0.1 eV, is highest (0.43) at +1.25 eV. Within 1.5 eV of the Fermi level it is lowest (0.28) at −1.15 eV."]}, "run_times": {"this_property": ["Our DFT code, r²SCAN single point with density of states, 2 runs (13 atoms, 8×8×8 k-mesh, 15×15×15 k-mesh for the density of states): 2.2 to 2.3 min each on 16 vCPUs (AMD EPYC).", "Of these, the runs added for the analysis of the shells (methods run: r²SCAN) used 36 vCPU-minutes.", "Of these, the runs added for the analysis of the Fermi level (methods run: r²SCAN) used 35 vCPU-minutes.", "A calculation may also rest on runs that weren't added for it."]}}